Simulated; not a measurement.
{"formula": "Y2Ti2O7", "space_group": "Fd-3m", "property": "the elastic constants, and the bulk, shear and Young's moduli", "method": {"name": "small strains, starting from the crystal as relaxed in r²SCAN+D4", "program": "our DFT code", "run_in": "r²SCAN+D4", "as_run": ["Our DFT code strained the relaxed crystal, in r²SCAN+D4."], "in_general": "The cell is strained slightly along each independent direction, its atoms are relaxed, and the elastic constants are read from the stresses, in the ground state's own method and magnetic order. The moduli are Hill's means for a dense polycrystal at 0 K. They say how a perfect crystal gives at first, and nothing of when it yields or breaks. Our DFT code, VASP or ABINIT gives the forces and stresses, and our own scripts fit the constants to them. Outside our DFT code they also relax the atoms, and they correct VASP's stress for its cutoff."}, "notes": ["Our DFT code strained the relaxed crystal, in r²SCAN+D4."], "structure": {"origin_choice": 2, "cell": {"a": 10.073}, "sites": [["Y", "16c", 0, 0, 0], ["Ti", "16d", 0.5, 0.5, 0.5], ["O", "8a", 0.125, 0.125, 0.125], ["O", "48f", 0.4203, 0.125, 0.125]], "relaxed_in": "r²SCAN+D4", "starting_structure": "a measured one from the Crystallography Open Database"}, "values": {"bulk_modulus_in_GPa": 206, "shear_modulus_in_GPa": 112, "Young's_modulus_in_GPa": 285}, "notes_on_the_results": {"notes": ["Elastic constants in GPa (atoms relaxed under strains of about 1%): C₁₁ = 366, C₁₂ = 125, C₄₄ = 107.", "A polycrystal, by Hill's mean: bulk modulus 206 GPa, shear modulus 112 GPa, Young's modulus 285 GPa, Poisson's ratio 0.27.", "A scan of these strained cells with the program dftd4 found no sharp step in D4."]}, "run_times": {"this_calculation": ["Our DFT code, r²SCAN+D4 relaxation in a fixed cell for the elastic constants, 2 runs (22 atoms, 4×4×4 k-mesh): 16 s (5 steps) and 16 s (4 steps) on 16 vCPUs (AMD EPYC).", "Our DFT code, r²SCAN+D4 relaxation in a fixed cell for the elastic constants (22 atoms, 4×4×4 k-mesh, 2 steps): 19 s on 4 vCPUs (AMD EPYC).", "dftd4, D4 dispersion coefficients under strain (22 atoms): 1 s on 4 vCPUs (AMD EPYC).", "Together these used 9.9 vCPU-minutes."]}}